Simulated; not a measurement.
{"formula": "Y3ScNi8", "space_group": "R3m", "property": "optical response and colour of a metal", "method": {"name": "r²SCAN", "program": "dft", "known_error": "In our tests on 21 metals, its reflectance near 633 nm missed the measured one by 4 percentage points in the median, but by 19 to 28 in copper, TiN and AuAl₂, and in an earlier test by 38 in VN."}, "notes": ["The spectrum is that of independent particles, without local fields or spin–orbit coupling. The free electrons' damping isn't calculated, but taken as 0.1 eV. The transitions between bands are smeared by 0.1 eV, and their lifetimes, which would smooth peaks and dips, are left out.", "A reflectance is a flat surface's at normal incidence, and the colour is that of its mirror reflection in daylight. They and ε are means over polarisations. The film is free-standing and has that mean ε, and the sunlight is AM1.5G. The sphere is far smaller than the wavelength, and a value for a range is a mean over photon energy.", "The lowest plasmon is taken as the first energy at which ε₁ rises through zero with an ε₂ under 2, or under 5 if that zero is sharp. The strongest peak of energy loss can lie far higher. Over 8 eV ε₁ often grazes zero, so the plasmon can be many eV wide, and another zero could have counted. Its energy hasn't been tested against measurement."], "values": {"unscreened_plasma_energy_of_free_electrons_eV": 2.85, "polarisation_of_plasmon_and_onset": "none, as they are those of the mean ε", "lowest_plasmon_eV": 10.72, "interband_onset_eV": null, "reflectance_percent": {"450 nm": 57, "550 nm": 62, "633 nm": 67, "650 nm": 67}, "permittivity_at_633_nm": {"ε1": -11, "ε2": 27}, "interband_ε2": {"0.5 eV": 71, "0.75 eV": 84, "1 eV": 51, "1.25 eV": 35, "1.5 eV": 34, "2 eV": 24, "3 eV": 12, "5 eV": 7.5}, "plasmonic_quality_−ε1/ε2_at_633_nm": 0.43, "colour_CIELAB": {"L*": 83, "a*": 2, "b*": 6, "C*": 6}, "sunlight_absorbed_by_an_opaque_piece_percent": 36, "daylight_through_a_10_nm_film_percent": 22, "width_of_hyperbolic_range_eV": 0.0, "absorption_of_a_small_sphere_in_water_um2_per_um3": {"400 to 700 nm": 16, "700 to 1350 nm": 3.9}, "mean_interband_ε2_from_800_to_2500_nm": 54}, "structure": {"cell": {"a": 4.989, "c": 24.459}, "sites": [["Y", "3a", 0, 0, 0], ["Y", "3a", 0, 0, 0.1262], ["Y", "3a", 0, 0, 0.5048], ["Sc", "3a", 0, 0, 0.6285], ["Ni", "3a", 0, 0, 0.3142], ["Ni", "3a", 0, 0, 0.8145], ["Ni", "9b", 0.1668, 0.8332, 0.8993], ["Ni", "9b", 0.1677, 0.8323, 0.3965]], "relaxed_in": "r²SCAN", "starting_structure": "a calculated one from the Alexandria database"}, "ground_state": {"method": "r²SCAN", "program": "dft", "energy_above_hull_meV_per_atom": 9, "magnetic_order": "none"}, "notes_on_the_results": {"notes": ["The free electrons' plasma energy is 2.85 eV (2.9 across c and 2.8 along c). The mean ε₁ first rises through zero at 0.41 eV, but with an ε₂ of 90 that is too damped to count as a plasmon. The lowest zero that is sharp, or has little loss, is the plasmon at 10.72 eV.", "The mean ε₂ of the transitions between bands is already over 1 at 0.3 eV, the lowest energy that is looked at, so no onset is given. A clear window, in which it stays under 1 just above the plasmon, is looked for only where the plasmon lies under 5 eV.", "The absorption of a small sphere of it in water has no strong, clear peak between 0.5 and 5 eV, but rises to 71 μm² per μm³ by 5 eV. The sphere's plasmon needs ε₁ near −3.5 and a small ε₂."]}, "run_times": {"this_property": ["r²SCAN single point with independent-particle optics (12 atoms, 392 k-points, 210 bands, k·p interpolation between the k-points): 3.7 min on 4 vCPUs (AMD EPYC)."]}}